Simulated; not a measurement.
{"formula": "CsTlCoCl4", "space_group": "P2_1/m", "property": "refractive index and optical absorption", "method": {"name": "r²SCAN+U+rVV10 by independent particles, moved to HSE06's gap, without excitons, local fields, phonons or spin–orbit coupling", "program": "dft", "known_error": "We have no test on magnets, and in our tests on 54 other crystals with direct gaps over 1.2 eV, it missed the refractive index measured below the gap by 3% on average."}, "notes": ["In a magnet one shift for all transitions is crude, and those within an ion's own shell, which colour many such crystals, are missing. If p, d or f levels of Tl form a band edge, spin–orbit coupling mixes them, which can brighten a weak or forbidden transition, though not one that parity forbids, and can shrink the spread between polarisations.", "The onsets share the error of HSE06's gap. In our tests on 44 magnetic insulators of 3d metals, HSE06 missed the measured gap, mostly an edge of absorption, by 0.7 eV on average, and was usually too wide.", "The remaining notes are on the crystal's structure and ground state.", "In our tests on five chlorides and bromides, the gap in r²SCAN with a U was up to 1.5 eV too narrow.", "r²SCAN+U+rVV10 can choose the wrong magnetic order, or give one to a crystal that really has none."], "values": {"refractive_index_at_long_wavelengths": 1.81, "electronic_permittivity": 3.26, "refractive_index_at_589_nm": 1.84, "refractive_index_at_589_nm_by_polarisation": {"along b": 1.82, "at 11° from c": 1.84, "at 27° from a": 1.86}, "birefringence_at_long_wavelengths": 0.034, "birefringence_at_589_nm": 0.038, "abbe_number": 30, "onset_of_direct_absorption_at_1_per_μm_eV": 4.29, "onset_above_band_gap_eV": 0.13, "onset_of_direct_absorption_at_10_per_μm_eV": 5.43, "direct_absorption_at_589_nm_per_μm": 0, "efficiency_of_an_ideal_solar_cell_0.5_μm_thick_by_direct_absorption_percent": 0.0}, "structure": {"cell": {"a": 6.4, "b": 7.083, "c": 9.514, "beta": 105.34}, "sites": [["Cs", "2e", 0.256, 0.25, 0.4001], ["Tl", "2e", 0.6645, 0.25, 0.9799], ["Co", "2e", 0.1138, 0.25, 0.7843], ["Cl", "2e", 0.1694, 0.25, 0.0323], ["Cl", "2e", 0.7595, 0.25, 0.6633], ["Cl", "4f", 0.2765, -0.0103, 0.7253]], "relaxed_in": "r²SCAN+U+rVV10 (U = 2.3 eV on Co)", "starting_structure": "a calculated one from the Alexandria database"}, "ground_state": {"method": "r²SCAN+U+rVV10", "program": "dft", "energy_above_hull_meV_per_atom": 13, "magnetic_order": "antiferromagnetic"}, "notes_on_the_results": {"notes": ["Every transition is moved up by 0.92 eV, which makes the least direct gap 4.21 eV, as in HSE06. The band gap in HSE06 is 4.16 eV, and without phonons nothing is absorbed between the two.", "The transition across r²SCAN+U+rVV10's least direct gap is weak: its Kane energy 2|p|²/m is 0.12 eV, as a mean over polarisations. That is summed over the 2 transitions within about 0.03 eV of the lowest. The first transition at that point whose mean Kane energy is 1 eV or more lies 1.52 eV higher.", "Some polarisation reaches 1 per μm at 4.24 eV, and at 4.45 eV all of them do, a spread of 0.22 eV. The first polarisation lies at 9° from a and the last at 36° from c, 89° apart.", "Up to 11 eV, the mean ε₂, smoothed by 0.1 eV, has peaks of 0.51 at 4.7 eV, 4.0 at 7.0 eV and 3.9 at 8.0 eV."]}, "run_times": {"this_property": ["HSE06 single point with band energies (28 atoms, 8 k-points, bands at 5 k-points, spin-polarised): 79 s on 32 vCPUs (Intel Xeon).", "r²SCAN+U+rVV10 single point with independent-particle optics (28 atoms, 48 k-points, 24-point k-mesh for the optics, 300 bands, k·p interpolation between the k-points, spin-polarised): 4.4 min on 16 vCPUs (Intel Xeon).", "r²SCAN+U+rVV10 single point with independent-particle optics (28 atoms, 48 k-points, 1 k-point for the optics, 81 empty bands, spin-polarised): 4.0 min on 16 vCPUs (Intel Xeon).", "Together these used 2.9 vCPU-hours."]}}